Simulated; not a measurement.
{"formula": "CaLaInSn", "space_group": "Pmmm", "property": "Bader charges", "method": {"name": "r²SCAN, with Bader's analysis of the density", "program": "our DFT code", "known_error": "In our tests on over 100 crystals, our DFT code's and VASP's mean charges of an element differed by 0.01 e in the median, and by about 0.3 e at most, in perchlorates, where our DFT code's match a calculation with all the electrons."}, "notes": ["A Bader charge is not an oxidation state: in a salt it's usually smaller, and in an alloy it also counts how the atoms share the space.", "Our own script averages the atoms' charges, and gives any maximum of the density on a bond between two like atoms of a non-metal or metalloid to those atoms.", "Electrons between the atoms, as in an electride, count as an atom's unless the density has a maximum there.", "The values leave out spin–orbit coupling."], "values": {"mean_charges_e": {"Ca": 1.3, "La": 1.22, "In": -1.06, "Sn": -1.47}, "mean_basin_volumes_Å3": {"Ca": 15.6, "La": 25.8, "In": 36.2, "Sn": 40.4}}, "structure": {"cell": {"a": 4.546, "b": 5.067, "c": 5.123}, "sites": [["Ca", "1a", 0, 0, 0], ["La", "1g", 0, 0.5, 0.5], ["In", "1f", 0.5, 0.5, 0], ["Sn", "1d", 0.5, 0, 0.5]], "relaxed_in": "r²SCAN", "starting_structure": "a calculated one from the Alexandria database"}, "ground_state": {"method": "r²SCAN", "program": "our DFT code", "energy_above_hull_meV_per_atom": 94, "magnetic_order": "none"}, "run_times": {"this_property": ["Our DFT code, r²SCAN single point with Bader charges (4 atoms, 1,782 k-points): 36 s on 4 vCPUs (AMD EPYC)."]}}